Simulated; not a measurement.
{"formula": "Na15SnGe8P", "space_group": "Cmcm", "property": "spin–orbit splittings at the band edges", "method": {"name": "r²SCAN with spin–orbit coupling", "program": "dft", "known_error": "In our tests on 11 semiconductors with no atom heavier than tellurium, r²SCAN's split-off energies were typically 5% under the measured ones (in Carrier and Wei, arXiv:cond-mat/0403409), while its gaps are usually too narrow, and its spin splittings have had only one test against measurement (Sakano et al., arXiv:1205.3005)."}, "notes": ["The bands, and so the gap, were made self-consistent with spin–orbit coupling, with no atom moved.", "The crystal has an inversion, which with time reversal keeps every level twofold, so no band's spins are split.", "Coordinates of k are in the reciprocal axes of the conventional cell."], "caution": "The crystal's structure or ground state is in some doubt; see the notes after the results.", "structure": {"cell": {"a": 17.419, "b": 12.832, "c": 11.144}, "sites": [["Na", "4c", 0, 0.431, 0.25], ["Na", "8f", 0, 0.2507, 0.5035], ["Na", "8g", 0.0831, 0.8529, 0.25], ["Na", "8g", 0.0933, 0.1035, 0.25], ["Na", "16h", 0.1314, 0.4126, 0.6169], ["Na", "16h", 0.1886, 0.1322, 0.5029], ["Sn", "4a", 0, 0, 0], ["Ge", "8g", 0.2461, 0.7429, 0.25], ["Ge", "8g", 0.2494, 0.9452, 0.25], ["Ge", "16h", 0.1471, 0.3369, 0.1369], ["P", "4c", 0, 0.655, 0.25]], "relaxed_in": "r²SCAN", "starting_structure": "a calculated one from the Materials Project"}, "values": {"r²SCAN_gap_without_the_coupling_eV": 0.22, "r²SCAN_gap_with_the_coupling_eV": 0.21, "valence_top_at": "zone-boundary point k = (1, 0, 0)", "conduction_bottom_at": "zone-boundary point k = (1, 0, 0)", "valence_spin_splitting_meV": 0, "valence_spin_splitting_coefficient_α_eV_Å": 0, "conduction_spin_splitting_meV": 0, "conduction_spin_splitting_coefficient_α_eV_Å": 0}, "ground_state": {"method": "r²SCAN", "program": "dft", "energy_above_hull_meV_per_atom": 0, "magnetic_order": "none"}, "notes_on_the_results": {"notes": ["Without the coupling, neither edge is a threefold level that lies clear of the other bands, so no split-off energy is given.", "The remaining notes are on the crystal's structure and ground state.", "The ground state's band edges weren't searched for again with spin–orbit coupling, so its gap with that may be too wide.", "In r²SCAN, a gap as narrow as this crystal's is often half the real one, or less."]}, "run_times": {"this_property": ["r²SCAN+SOC single point with band energies (50 atoms, 16 k-points, with a search for the band edges over many further k-points): 83 s on 16 vCPUs (AMD EPYC)."]}}